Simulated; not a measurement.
{"formula": "Ga2Br2Cl", "space_group": "P-1", "property": "relaxed structure and formation energy", "method": {"name": "r²SCAN+rVV10", "program": "dft", "known_error": "On layered crystals in our tests, it missed measured formation enthalpies by 0.08 eV per atom and volumes by 1.9% on average. Its competing phases and elements may have used any of our builds. Put on one zero, their energies agreed within 0.13 meV per atom in nine of ten, but about one magnetic run in fifty ended in another state."}, "notes": ["The hull is built from a list of measured and predicted phases of these elements, in the same method. Most of those were relaxed by a learned potential and then loosely by DFT, which in a few left the potential's cell as it was.", "A label such as Ga1 counts that element's sites, in the structure's order.", "The formation energy is relative to α-Ga, solid Br₂ and Cl₂ molecules.", "Our list of phases has no other structure of this formula, so none was compared.", "The gap of a halide in r²SCAN+rVV10 is typically 25 to 35% too narrow, by our tests."], "caution": "Some of these results are doubtful; see the notes after them.", "structure": {"cell": {"a": 5.979, "b": 7.539, "c": 7.093, "alpha": 69.32, "beta": 68.42, "gamma": 79.12}, "sites": [["Ga", "2i", 0.0454, 0.2589, 0.5055], ["Ga", "2i", 0.1162, 0.007, 0.814], ["Br", "2i", 0.3048, 0.5274, 0.3214], ["Br", "2i", 0.5402, -0.0238, 0.751], ["Cl", "2i", 0.0823, 0.7112, 0.7776]], "relaxed_in": "r²SCAN+rVV10", "before_relaxation": {"source": "a calculated one from the Alexandria database", "space_group": "P-1", "cell": {"a": 6.503, "b": 7.765, "c": 8.967, "alpha": 72.39, "beta": 71.12, "gamma": 81.49}, "sites": [["Ga", "2i", 0.0625, 0.273, 0.496], ["Ga", "2i", 0.3246, 0.0301, 0.5978], ["Br", "2i", 0.2308, 0.57, 0.3157], ["Br", "2i", 0.3289, 0.0485, 0.852], ["Cl", "2i", 0.1253, 0.7555, 0.6809]]}}, "values": {"formation_energy_eV_per_atom": -0.874, "energy_above_hull_meV_per_atom": 18, "cohesive_energy_eV_per_atom": 2.94, "band_gap_eV": 1.91, "gap_is_direct": false, "least_direct_gap_eV": 2.17, "density_g_per_cm3": 4.01, "volume_Å3_per_atom": 27.75, "magnetic_order": "none", "dimensions_of_bonding": 2, "is_polar": false, "nearest_neighbours_Å": {"Ga–Cl": 2.33, "Ga–Br": 2.39}, "neighbours": {"Ga1": "1 Cl at 2.33 Å, 1 Ga at 2.45 Å and 3 Br (1 at 2.46, 1 at 2.59 and 1 at 3.15 Å) [GaClBr₃, all to one side, with angles of 78 to 174°; 1 more Br at 3.55 Å]", "Ga2": "1 Cl at 2.39 Å, 1 Br at 2.39 Å and 2 Ga at 2.45 and 2.46 Å", "Br1": "2 Ga at 2.46 and 2.59 Å (89° apart)", "Br2": "2 Ga at 2.39 and 3.15 Å (130° apart)", "Cl": "2 Ga at 2.33 and 2.39 Å (114° apart)"}, "lowest_mixture_of_other_formulas": [{"formula": "Ga2Br3Cl", "space_group": "Cc", "share_of_atoms": 0.8, "formation_energy_eV_per_atom": -0.957, "structure_is_from": "our own calculations"}, {"formula": "GaCl2", "space_group": "C2/m", "share_of_atoms": 0.1, "formation_energy_eV_per_atom": -1.258, "structure_is_by_analogy": true}, {"formula": "Ga", "share_of_atoms": 0.1}], "energy_above_that_mixture_meV_per_atom": 18}, "notes_on_the_results": {"notes": ["DFT reaches this structure both by itself and after a learned potential has taken the relaxation's first steps. No distortion of lower symmetry was looked for, except any that an order of spins or orbitals brings, so the crystal may be unstable against one.", "The crystal's relaxation moved far from the starting structure.", "Through its 3 Br and 1 Cl, Ga1 shares an edge with 1 Ga, and corners with 2 Ga (Ga–Cl/Br–Ga 114 to 130°). Through its 1 Br and 1 Cl, Ga2 shares corners with 2 Ga (Ga–Cl/Br–Ga 114 to 130°).", "The strongest bonds, judged by their lengths, form layers, and the shortest contact between those is Ga–Br at 3.15 Å.", "The GaCl₂ in the mixture lies 30 meV per atom below a measured form, which is in space group Pnna (COD 2107309).", "No moments survive from a start with parallel spins.", "The band gap is indirect, from the zone-boundary point k = (0, 0.5, 0) to the zone-boundary point k = (0.5, 0, 0.5). The least direct gap lies at a point near k = (0.1, −0.26, 0.08). Here k is in the reciprocal axes of the conventional cell."]}, "run_times": {"relaxation_and_ground_state": ["The learned potential PET-MAD, first guess at the structure, which DFT may not use (10 atoms): 12 s on 4 vCPUs (AMD EPYC).", "r²SCAN+rVV10 single point, 2 runs (10 atoms, 36 k-points, spin-polarised): 7 to 8 s each on 16 vCPUs (Intel Xeon).", "r²SCAN+rVV10 relaxation, 5 runs (10 atoms): from 9 s (24 k-points, 7 steps) to 22 s (36 k-points, 19 steps) on 16 vCPUs, summing to 79 s.", "r²SCAN+rVV10 single point with band energies, 2 runs (10 atoms, 36 k-points): 7 s (bands at 155 k-points) and 9 s (bands at 60 k-points) on 16 vCPUs (Intel Xeon).", "r²SCAN+rVV10 single point with band energies (10 atoms, 36 k-points, bands at 15 k-points): 10 s on 4 vCPUs (Intel Xeon).", "Together these used 31 vCPU-minutes."]}}